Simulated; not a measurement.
{"formula": "VFe3Ir12", "space_group": "P4/mmm", "property": "electric field gradients and quadrupole couplings", "method": {"name": "r²SCAN", "program": "dft", "known_error": "These runs use the DFT code's usual PAW data, as the ground state did."}, "notes": ["The gradients are for atoms at rest. Vzz is the tensor's principal value of largest size. A coupling is the size of eQVzz/h, for the isotope's tabulated quadrupole moment Q (Stone, IAEA, INDC(NDS)-0833, 2021). A site's number counts its element's sites in the structure's order.", "Spin–orbit coupling is left out, which can move the gradients at and beside Ir. In our tests it moved some heavy elements' by next to nothing, and Bi's in Bi₂Se₃ by over half.", "The remaining notes are on the crystal's structure and ground state.", "r²SCAN puts the magnetic metals Cr, Fe and Co too low in energy beside many of their compounds, so one that has been made can seem unstable, most of all where that element is among its competing phases.", "r²SCAN can give a metal moments that are too large, or that the real one lacks, and can choose the wrong order."], "caution": "Some of these results are doubtful; see the notes after them.", "structure": {"cell": {"a": 3.804, "c": 15.263}, "sites": [["V", "1a", 0, 0, 0], ["Fe", "1b", 0, 0, 0.5], ["Fe", "2g", 0, 0, 0.2519], ["Ir", "1c", 0.5, 0.5, 0], ["Ir", "1d", 0.5, 0.5, 0.5], ["Ir", "2h", 0.5, 0.5, 0.2492], ["Ir", "4i", 0, 0.5, 0.1231], ["Ir", "4i", 0, 0.5, 0.375]], "relaxed_in": "r²SCAN", "starting_structure": "a calculated one from the Alexandria database"}, "values": {"sites": {"V": {"Vzz_1e21_V_per_m2": -0.18, "asymmetry": 0.13, "isotope": "51V", "quadrupole_coupling_size_MHz": 0.222, "highest_NQR_line_MHz": 0.048}, "Fe1": {"Vzz_1e21_V_per_m2": -0.52, "asymmetry": 0.48}, "Fe2": {"Vzz_1e21_V_per_m2": -0.67, "asymmetry": 0.08}, "Ir1": {"Vzz_1e21_V_per_m2": -7.68, "asymmetry": 0.14, "Vzz_axis": "along c", "isotope": "191Ir", "quadrupole_coupling_size_MHz": 151, "highest_NQR_line_MHz": 76.0}, "Ir2": {"Vzz_1e21_V_per_m2": -5.2, "asymmetry": 0.04, "Vzz_axis": "along c", "isotope": "191Ir", "quadrupole_coupling_size_MHz": 103, "highest_NQR_line_MHz": 51.3}, "Ir3": {"Vzz_1e21_V_per_m2": -4.21, "asymmetry": 0.11, "Vzz_axis": "along c", "isotope": "191Ir", "quadrupole_coupling_size_MHz": 83.1, "highest_NQR_line_MHz": 41.7}, "Ir4": {"Vzz_1e21_V_per_m2": -5.53, "asymmetry": 0.14, "Vzz_axis": "at right angles to c", "isotope": "191Ir", "quadrupole_coupling_size_MHz": 109, "highest_NQR_line_MHz": 54.7}, "Ir5": {"Vzz_1e21_V_per_m2": -5.37, "asymmetry": 0.19, "Vzz_axis": "at right angles to c", "isotope": "191Ir", "quadrupole_coupling_size_MHz": 106, "highest_NQR_line_MHz": 53.3}}}, "ground_state": {"method": "r²SCAN", "program": "dft", "energy_above_hull_meV_per_atom": 20, "magnetic_order": "antiferromagnetic"}, "notes_on_the_results": {"notes": ["At Ir1, a coarser mesh of k-points changes the gradient by 8%.", "At Ir2, a coarser mesh of k-points changes the gradient by 9%.", "At Ir3, a coarser mesh of k-points changes the gradient by 10%.", "At Ir4, a coarser mesh of k-points changes the gradient by 9%.", "At Ir5, a coarser mesh of k-points changes the gradient by 7%.", "By Löwdin's projections in the DFT code, Ir1's d orbitals hold 7.89 electrons, and dxy + dx²−y² − (dxz + dyz)/2 − dz² is +0.04, with z along the axis of Vzz; Ir4's d orbitals hold 7.92 electrons, and dxy + dx²−y² − (dxz + dyz)/2 − dz² is +0.07, with z along the axis of Vzz; Ir5's d orbitals hold 7.96 electrons, and dxy + dx²−y² − (dxz + dyz)/2 − dz² is +0.09, with z along the axis of Vzz. These counts move charge from anions to cations, so they compare only between sites with like neighbours, and to about 0.03 electron. A positive imbalance makes Vzz more positive, but uneven p orbitals, which aren't counted, often outweigh it.", "The gradient at Ir1, Ir2, Ir3, Ir4 and Ir5 is less sure than the known error says.", "At V, Fe1 and Fe2, a coarser mesh of k-points may change the gradient by up to a quarter, or by 0.04 × 10²¹ V/m² where it is small.", "The gradients are those of the magnetic state, whose order, uneven filling of the orbitals or slight distortion can give a site a gradient or an asymmetry that the structure's symmetry forbids. Where it makes a site's atoms differ, the largest is given. Vzz runs from −5.53 to −4.95 at Ir4 and from −5.37 to −4.21 at Ir5. An NQR line leaves out the hyperfine field of that order, which would split it.", "The remaining notes are on the crystal's structure and ground state.", "In its magnetic order, a distortion strains the crystal by up to 0.3%, which is averaged out in the structure that is given."]}, "run_times": {"this_property": ["r²SCAN single point with electric field gradients, 2 runs (32 atoms, 224 k-points, spin-polarised): 2.4 to 5.3 min each on 16 vCPUs (Intel Xeon).", "r²SCAN search for the lowest filling of the orbitals with electric field gradients (32 atoms, 224 k-points, spin-polarised): 10 min on 16 vCPUs (Intel Xeon).", "r²SCAN single point with electric field gradients on a coarser k-mesh as a check (32 atoms, 112 k-points, spin-polarised): 79 s on 16 vCPUs (Intel Xeon).", "r²SCAN single point (32 atoms, 352 k-points, spin-polarised): 7.9 min on 16 vCPUs (Intel Xeon).", "Together these used 7.3 vCPU-hours."]}}